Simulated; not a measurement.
{"material": "amorphous Al₀.₉Si₀.₁O₁.₅₅ on GaAs", "family": "amorphous insulators on silicon, germanium and other cubic channels", "design": {"channel": "GaAs", "host": "Al", "guest": "Si", "share": 0.1, "nitrogen": 0}, "what": "one cell of amorphous Al₀.₉Si₀.₁O₁.₅₅", "formula": "Al44O76Si5", "method": "Quenched from the melt with the learned potential PET-MAD, which also gave the vibrations, and relaxed with its cell in r²SCAN (our DFT code). The gap with vibrations is from one snapshot, so its difference from the gap at rest is noisy. A gap is at Γ. It passes over one filled level for every 20 anions, and up to as many empty ones that are spread over fewer than ten atoms. Our DFT code is version 0.2.0, and VASP is version 6.6.1, in our patched build r10. PET-MAD gives forces in two ways, as the gradient of its energy and by a quicker direct prediction, which needn't agree with it. This cell was quenched with the gradient, and the glasses in the method's own check against measurements with the direct forces. The optical permittivity is from r²SCAN in VASP.", "check_against_measurements": {"summary": "This method failed its check, against internal photoemission from one group on 12 channels and photoemission from seven groups on silicon. Between channels, a change in the insulator's conduction edge over the channel's valence edge was 0.68 eV off (root mean square), where 0.5 was allowed and predicting no change gives 0.70. A change of insulator was 0.69 eV off for electrons, against 0.64, and 0.87 for holes, against 0.92. Without silica, both were about twice as far off as predicting no change. Against internal photoemission, the conduction edges of insulators other than silica lay 0.5 eV too low on silicon, on average, and 0.5 eV too high on germanium. Barriers for holes were 0.7 eV too high on average, and Al₂O₃'s and HfO₂'s on silicon 0.9 to 2.3 eV too high. Nine of the alloy channels weren't compared, SiGe among them. The channel's gap, which the barrier for electrons subtracts, is unchecked, as are the density, the permittivity and the bonds.", "properties": {}}, "caveats": ["By our own rule, a cell is partly crystallised if its cations' strongest Bragg peak is over half a perfect crystal's. Glassy ones have 0.15 to 0.4 of it, and some lie between.", "The hybrid's gaps of these glasses can miss those of real films by about 2 eV either way. Silica's is 9.9 eV against a measured 8.9 (Afanas'ev and Stesmans, 2000)."], "quench_ps": 13.8, "partly_crystallised": false, "density_g_cm3": 2.898, "optical_permittivity_zz": 2.61, "gap_ev": {"r2scan": 4.602, "hse06": 5.685, "dielectric_dependent_pbe0": 7.782, "dielectric_dependent_pbe0_with_vibrations": 7.485}, "cations": {"Al": {"anions_around": 4.591, "median_bond_angstrom": 1.813}, "Si": {"anions_around": 4.2, "median_bond_angstrom": 1.638}}, "largest_force_left_ev_angstrom": 0.029, "structure_from_learned_potential": {"lattice_angstrom": [[11.331, 0.0, 0.0], [0.0, 11.331, 0.0], [0.0, 0.0, 11.331]], "sites_fractional": [["O", 0.4218, 0.7494, 0.8727], ["O", 0.1775, 0.4491, 0.9282], ["O", 0.3254, 0.5546, 0.7708], ["O", 0.5149, 0.4206, 0.1926], ["O", 0.6789, 0.0971, 0.4512], ["O", 0.2355, 0.6669, 0.5999], ["O", 0.6896, 0.3231, 0.8239], ["Al", 0.5638, 0.3488, 0.9075], ["O", 0.3184, 0.7847, 0.1701], ["O", 0.415, 0.5712, 0.5342], ["O", 0.9974, 0.3055, 0.4966], ["O", 0.373, 0.3377, 0.6235], ["O", 0.1651, 0.5449, 0.1624], ["O", 0.3663, 0.1219, 0.7314], ["Al", 0.9485, 0.9094, 0.3674], ["O", 0.0895, 0.9575, 0.0124], ["Al", 0.3052, 0.126, 0.2564], ["Al", 0.8331, 0.2637, 0.8412], ["Si", 0.8264, 0.73, 0.861], ["Al", 0.3217, 0.6694, 0.4491], ["O", 0.7638, 0.7572, 0.1587], ["Al", 0.7608, 0.9717, 0.4992], ["Al", 0.1699, 0.5946, 0.0073], ["Al", 0.4109, 0.9786, 0.7048], ["Al", 0.5577, 0.1062, 0.0904], ["Si", 0.6338, 0.8238, 0.7056], ["Al", 0.8987, 0.2381, 0.1462], ["O", 0.9624, 0.7768, 0.4479], ["O", 0.1096, 0.2109, 0.9477], ["Al", 0.4866, 0.2892, 0.2842], ["Al", 0.8397, 0.4844, 0.9951], ["Al", 0.9392, 0.7233, 0.1355], ["O", 0.9219, 0.3818, 0.899], ["O", 0.8629, 0.433, 0.3191], ["Al", 0.5667, 0.5738, 0.5673], ["Si", 0.4302, 0.2464, 0.7155], ["Al", 0.3267, 0.3056, 0.4724], ["O", 0.5625, 0.8856, 0.2427], ["O", 0.6923, 0.0579, 0.1731], ["O", 0.8619, 0.192, 0.2989], ["Al", 0.6532, 0.3684, 0.1375], ["O", 0.5849, 0.258, 0.0324], ["Al", 0.7074, 0.9008, 0.2193], ["O", 0.6295, 0.465, 0.648], ["Si", 0.9212, 0.6446, 0.4131], ["O", 0.847, 0.2589, 0.6826], ["Al", 0.42, 0.8476, 0.2609], ["O", 0.5588, 0.6508, 0.234], ["O", 0.2348, 0.9779, 0.5282], ["O", 0.2646, 0.3154, 0.1585], ["Al", 0.2493, 0.4393, 0.2522], ["Al", 0.7022, 0.3322, 0.6533], ["O", 0.7026, 0.9114, 0.6219], ["Al", 0.213, 0.6904, 0.226], ["Al", 0.1445, 0.2416, 0.0996], ["O", 0.3497, 0.9865, 0.3137], ["O", 0.5779, 0.7237, 0.024], ["O", 0.1813, 0.7211, 0.3838], ["O", 0.3272, 0.5775, 0.011], ["Al", 0.4835, 0.532, 0.2977], ["O", 0.4059, 0.7966, 0.4189], ["O", 0.7033, 0.5295, 0.0964], ["Al", 0.9999, 0.2379, 0.6406], ["Al", 0.7367, 0.4767, 0.4125], ["O", 0.4223, 0.3153, 0.8421], ["O", 0.9458, 0.5585, 0.0803], ["O", 0.9167, 0.7811, 0.9669], ["O", 0.7904, 0.6155, 0.4519], ["Al", 0.0565, 0.0013, 0.1679], ["Al", 0.0738, 0.3472, 0.8725], ["O", 0.0219, 0.3314, 0.1478], ["O", 0.5316, 0.9861, 0.9992], ["O", 0.3335, 0.5876, 0.3056], ["O", 0.9606, 0.6335, 0.2761], ["O", 0.906, 0.9754, 0.5431], ["Al", 0.0141, 0.0758, 0.9336], ["O", 0.0859, 0.329, 0.7239], ["O", 0.1642, 0.7115, 0.8776], ["Al", 0.0798, 0.437, 0.4757], ["O", 0.9683, 0.8706, 0.2108], ["Al", 0.8747, 0.3034, 0.4048], ["O", 0.2884, 0.8866, 0.7331], ["O", 0.24, 0.1903, 0.3986], ["Al", 0.5468, 0.132, 0.5239], ["O", 0.5879, 0.7102, 0.6393], ["O", 0.5059, 0.4906, 0.9307], ["O", 0.0412, 0.9722, 0.7902], ["Al", 0.141, 0.0849, 0.4597], ["O", 0.5882, 0.5133, 0.4147], ["Al", 0.1584, 0.9668, 0.6726], ["O", 0.8002, 0.5956, 0.8892], ["O", 0.9595, 0.1061, 0.0992], ["Al", 0.2888, 0.7234, 0.7781], ["O", 0.1816, 0.1026, 0.1675], ["O", 0.0176, 0.5789, 0.5046], ["Al", 0.3062, 0.5076, 0.6254], ["O", 0.5659, 0.2166, 0.657], ["O", 0.7969, 0.337, 0.0813], ["O", 0.1081, 0.4347, 0.3279], ["O", 0.4484, 0.1608, 0.1971], ["O", 0.2203, 0.4261, 0.5253], ["O", 0.4655, 0.2201, 0.4323], ["O", 0.469, 0.0, 0.5567], ["O", 0.0881, 0.1115, 0.6055], ["Al", 0.7153, 0.1407, 0.3023], ["Al", 0.9468, 0.8966, 0.6764], ["O", 0.5325, 0.9109, 0.7679], ["Al", 0.0056, 0.4827, 0.2119], ["Al", 0.3638, 0.9398, 0.4586], ["O", 0.6463, 0.2751, 0.2717], ["Al", 0.0758, 0.8166, 0.9561], ["O", 0.7899, 0.9262, 0.3516], ["O", 0.1007, 0.7277, 0.0894], ["O", 0.6917, 0.8007, 0.8423], ["Al", 0.3394, 0.461, 0.8979], ["O", 0.0813, 0.8387, 0.6232], ["O", 0.8815, 0.7722, 0.7375], ["Si", 0.6543, 0.662, 0.1326], ["Al", 0.4617, 0.6349, 0.97], ["Al", 0.1044, 0.7238, 0.5238], ["O", 0.056, 0.02, 0.3463], ["O", 0.3708, 0.3849, 0.3456], ["Al", 0.5399, 0.8543, 0.9227], ["O", 0.7517, 0.341, 0.4933], ["O", 0.881, 0.1282, 0.8805]]}, "structure_after_r2scan": {"lattice_angstrom": [[11.637, 0.18, 0.148], [0.18, 10.904, -0.037], [0.148, -0.037, 11.491]], "sites_fractional": [["O", 0.4157, 0.7825, 0.8998], ["O", 0.1788, 0.4521, 0.9194], ["O", 0.3182, 0.5722, 0.7575], ["O", 0.5227, 0.4238, 0.2077], ["O", 0.677, 0.091, 0.4564], ["O", 0.2108, 0.6313, 0.5464], ["O", 0.6863, 0.3397, 0.8287], ["Al", 0.5608, 0.3718, 0.9221], ["O", 0.362, 0.7557, 0.1478], ["O", 0.4058, 0.571, 0.5317], ["O", 0.9965, 0.2979, 0.5011], ["O", 0.3833, 0.345, 0.6247], ["O", 0.1898, 0.5353, 0.1501], ["O", 0.3706, 0.1285, 0.7355], ["Al", 0.9445, 0.9055, 0.3623], ["O", 0.0706, 0.9601, 0.0001], ["Al", 0.3117, 0.1253, 0.2464], ["Al", 0.8305, 0.2706, 0.846], ["Si", 0.8196, 0.7303, 0.8568], ["Al", 0.3141, 0.6639, 0.4337], ["O", 0.7655, 0.7617, 0.1496], ["Al", 0.7557, 0.9574, 0.494], ["Al", 0.1422, 0.6055, 0.9975], ["Al", 0.4, 0.9746, 0.7046], ["Al", 0.5726, 0.1175, 0.0978], ["Si", 0.6231, 0.8287, 0.7076], ["Al", 0.9058, 0.2505, 0.1725], ["O", 0.9576, 0.7565, 0.4146], ["O", 0.1065, 0.2153, 0.9621], ["Al", 0.4959, 0.2853, 0.2992], ["Al", 0.8509, 0.4892, 0.0051], ["Al", 0.9536, 0.7293, 0.1308], ["O", 0.9234, 0.3823, 0.9046], ["O", 0.854, 0.4561, 0.3727], ["Al", 0.5465, 0.5836, 0.5709], ["Si", 0.4363, 0.2538, 0.72], ["Al", 0.3283, 0.2898, 0.4786], ["O", 0.576, 0.9013, 0.248], ["O", 0.7079, 0.0678, 0.1698], ["O", 0.8629, 0.2004, 0.3145], ["Al", 0.6616, 0.3732, 0.151], ["O", 0.5983, 0.2742, 0.0391], ["Al", 0.717, 0.908, 0.2113], ["O", 0.6513, 0.4819, 0.6276], ["Si", 0.9017, 0.6129, 0.3989], ["O", 0.8473, 0.2551, 0.6916], ["Al", 0.4479, 0.8311, 0.2545], ["O", 0.5596, 0.6681, 0.2324], ["O", 0.2401, 0.9586, 0.5196], ["O", 0.2673, 0.2917, 0.1717], ["Al", 0.2667, 0.4314, 0.255], ["Al", 0.7, 0.328, 0.6631], ["O", 0.6937, 0.9066, 0.6177], ["Al", 0.2284, 0.6921, 0.2045], ["Al", 0.1465, 0.232, 0.1097], ["O", 0.3573, 0.9737, 0.2997], ["O", 0.5766, 0.7347, 0.0265], ["O", 0.1869, 0.7305, 0.3522], ["O", 0.2951, 0.6228, 0.9716], ["Al", 0.4969, 0.5444, 0.3038], ["O", 0.4129, 0.7833, 0.4066], ["O", 0.7069, 0.5341, 0.1003], ["Al", 0.9988, 0.2248, 0.6424], ["Al", 0.7238, 0.4876, 0.474], ["O", 0.4339, 0.3343, 0.841], ["O", 0.9817, 0.565, 0.0544], ["O", 0.9078, 0.7905, 0.9536], ["O", 0.7797, 0.6388, 0.467], ["Al", 0.0623, 0.9893, 0.1666], ["Al", 0.0752, 0.3474, 0.8752], ["O", 0.0304, 0.3362, 0.161], ["O", 0.5482, 0.0016, 0.0016], ["O", 0.3441, 0.5797, 0.297], ["O", 0.9468, 0.6125, 0.2561], ["O", 0.8978, 0.9554, 0.5306], ["Al", 0.9992, 0.0997, 0.967], ["O", 0.0799, 0.3053, 0.7337], ["O", 0.1366, 0.7225, 0.8717], ["Al", 0.0863, 0.4246, 0.4717], ["O", 0.9581, 0.8757, 0.203], ["Al", 0.8684, 0.3076, 0.4268], ["O", 0.2802, 0.8784, 0.7333], ["O", 0.2458, 0.174, 0.398], ["Al", 0.5496, 0.1225, 0.5341], ["O", 0.5623, 0.7165, 0.6509], ["O", 0.478, 0.5105, 0.9612], ["O", 0.0318, 0.9367, 0.767], ["Al", 0.1447, 0.069, 0.4529], ["O", 0.587, 0.5274, 0.4226], ["Al", 0.1531, 0.9384, 0.6542], ["O", 0.7972, 0.5957, 0.9007], ["O", 0.9694, 0.1161, 0.1208], ["Al", 0.2882, 0.7306, 0.8277], ["O", 0.1888, 0.0824, 0.1636], ["O", 0.0068, 0.5639, 0.4893], ["Al", 0.2927, 0.5085, 0.6158], ["O", 0.5702, 0.2171, 0.6637], ["O", 0.8102, 0.3477, 0.1026], ["O", 0.1264, 0.4415, 0.3275], ["O", 0.4593, 0.1623, 0.2023], ["O", 0.2134, 0.3934, 0.538], ["O", 0.4692, 0.2095, 0.4422], ["O", 0.4622, 0.9916, 0.5576], ["O", 0.0825, 0.0902, 0.5968], ["Al", 0.7246, 0.1337, 0.3114], ["Al", 0.9445, 0.8678, 0.6526], ["O", 0.5269, 0.9236, 0.7712], ["Al", 0.0454, 0.4929, 0.2002], ["Al", 0.3709, 0.9357, 0.4468], ["O", 0.6507, 0.2715, 0.2802], ["Al", 0.0419, 0.8484, 0.8969], ["O", 0.7913, 0.9384, 0.3426], ["O", 0.1125, 0.7357, 0.1058], ["O", 0.6874, 0.8038, 0.837], ["Al", 0.3357, 0.4837, 0.8894], ["O", 0.0766, 0.8183, 0.5899], ["O", 0.8746, 0.7552, 0.7298], ["Si", 0.6555, 0.6728, 0.1279], ["Al", 0.4303, 0.6741, 0.017], ["Al", 0.0923, 0.7063, 0.4806], ["O", 0.0593, 0.0073, 0.3432], ["O", 0.3695, 0.3706, 0.3529], ["Al", 0.5445, 0.8675, 0.9248], ["O", 0.7425, 0.3231, 0.5089], ["O", 0.8756, 0.1316, 0.8976]]}, "run_times": ["r²SCAN and HSE06 on the channel's crystal in our DFT code (8 atoms): 46 s on 16 vCPUs (Intel Xeon).", "melt and quench of the insulator on the channel with PET-MAD, 10 runs (253 atoms): 707 to 1,583 s each on 16 vCPUs (Intel Xeon).", "r²SCAN relaxation of the stack in our DFT code, 10 runs (253 atoms): 194 to 697 s each on 16 vCPUs (Intel Xeon).", "melt, quench and vibrations of the glass with PET-MAD, on its energy's gradient, 6 runs (125 atoms): 4,463 to 4,611 s each on 4 vCPUs (AMD EPYC).", "r²SCAN relaxation of the glass in our DFT code, 6 runs (125 atoms): 143 to 1,448 s each on 16 vCPUs (AMD EPYC, Intel Xeon).", "levels of the glass in our DFT code, once with HSE06 and twice with dielectric-dependent PBE0, 6 runs (125 atoms): 157 to 767 s each on 16 vCPUs (AMD EPYC, Intel Xeon)."]}